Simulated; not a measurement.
{"formula": "SrMnHfN3", "space_group": "P2_1/m", "property": "effective masses", "method": {"name": "r²SCAN without spin–orbit coupling or phonons, as the bare bands' conductivity masses, averaged over each edge's carriers at 300 K", "program": "The DFT code and BoltzTraP2 26.3.1", "known_error": "We have no test on magnets, whose masses depend strongly on the functional."}, "notes": ["A carrier's mass is the harmonic mean over directions.", "The distance to the next band is the least at one k-point, among the states within 0.1 eV of the edge.", "The moments are held in their order, which a real crystal may have lost at 300 K. Another order, even of nearly the same energy, can halve or double a heavy mass.", "Coordinates of k are in the reciprocal axes of the conventional cell.", "The remaining notes are on the crystal's structure and ground state.", "r²SCAN can choose the wrong magnetic order, or give one to a crystal that really has none."], "caution": "Some of these results are doubtful; see the notes after them.", "values": {"electron_mass_mₑ": 1.4, "electron_masses_by_direction_mₑ": {"at 10° from [101]": 0.72, "at 16° from [10−1]": 2.0, "along b": 3.1}, "electron_density_of_states_mass_mₑ": 1.7, "effective_density_of_conduction_states_at_300_K_per_cm3": 5.8e+19, "conduction_bottom_at": "zone-boundary point k = (0, 0.5, 0)", "distance_to_the_next_conduction_band_of_its_spin_eV": 0.56, "hole_mass_mₑ": 0.86, "hole_masses_by_direction_mₑ": {"along b": 0.37, "along [101]": 1.3, "at 7° from [10−1]": 26}, "hole_density_of_states_mass_mₑ": 1.7, "effective_density_of_valence_states_at_300_K_per_cm3": 5.6e+19, "valence_top_at": "Γ", "distance_to_the_next_valence_band_of_its_spin_eV": 0.41}, "structure": {"cell": {"a": 7.016, "b": 3.436, "c": 7.839, "beta": 104.54}, "sites": [["Sr", "2e", 0.1871, 0.25, 0.1952], ["Mn", "2e", 0.0852, 0.25, 0.6059], ["Hf", "2e", 0.6551, 0.25, 0.1387], ["N", "2e", 0.1303, 0.25, 0.8553], ["N", "2e", 0.5534, 0.25, 0.8633], ["N", "2e", 0.8314, 0.25, 0.435]], "relaxed_in": "r²SCAN", "starting_structure": "a calculated one from the Alexandria database"}, "ground_state": {"method": "r²SCAN", "program": "dft", "energy_above_hull_meV_per_atom": 100, "magnetic_order": "antiferromagnetic"}, "notes_on_the_results": {"notes": ["The gap of these bands, 0.20 eV, is well under HSE06's, 1.17, but HSE06 can overstate the gaps of such compounds, so either may be the nearer.", "The real crystal may be a metal, without these band edges.", "The remaining notes are on the crystal's structure and ground state.", "Calculated moments can open a gap as narrow as this crystal's in one that is really a metal, as r²SCAN's do in TaSe₂, though a real gap may also be wider."]}, "run_times": {"this_property": ["r²SCAN single point with band energies, 5 runs (12 atoms, 224 k-points, spin-polarised): from 32 s (bands at 258 k-points) to 53 s (bands at 320 k-points) on 16 vCPUs (AMD EPYC), summing to 3.4 min.", "BoltzTraP2, band interpolation and Boltzmann transport (12 atoms, 6 bands, 600 irreducible k-points): 8 s on 4 vCPUs (AMD EPYC).", "Together these used 54 vCPU-minutes."]}}